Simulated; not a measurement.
{"formula": "Ca6Te5Se", "space_group": "C2/m", "property": "spin–orbit splittings at the band edges", "method": {"name": "r²SCAN with spin–orbit coupling", "program": "dft", "known_error": "In our tests on 11 semiconductors with no atom heavier than tellurium, r²SCAN's split-off energies were typically 5% under the measured ones (in Carrier and Wei, arXiv:cond-mat/0403409), while its gaps are usually too narrow, and its spin splittings have had only one test against measurement (Sakano et al., arXiv:1205.3005)."}, "notes": ["The bands, and so the gap, were made self-consistent with spin–orbit coupling, with no atom moved.", "The crystal has an inversion, which with time reversal keeps every level twofold, so no band's spins are split.", "Coordinates of k are in the reciprocal axes of the conventional cell.", "The remaining notes are on the crystal's structure and ground state.", "The gap in r²SCAN+rVV10 is typically 20 to 30% too narrow, by our tests.", "With spin–orbit coupling a gap in r²SCAN+rVV10 is usually too narrow, so it needn't be nearer the real one than the gap without."], "values": {"r²SCAN_gap_without_the_coupling_eV": 1.95, "r²SCAN_gap_with_the_coupling_eV": 1.69, "valence_top_at": "Γ", "conduction_bottom_at": "zone-boundary point k = (0.5, 0.5, −0.5)", "valence_split_off_energy_eV": 0.82, "valence_spin_splitting_meV": 0, "valence_spin_splitting_coefficient_α_eV_Å": 0, "conduction_spin_splitting_meV": 0, "conduction_spin_splitting_coefficient_α_eV_Å": 0}, "structure": {"cell": {"a": 7.69, "b": 13.314, "c": 7.684, "beta": 109.51}, "sites": [["Ca", "4i", 0.2599, 0, 0.7449], ["Ca", "8j", 0.2421, 0.3391, 0.7439], ["Te", "2a", 0, 0, 0], ["Te", "4g", 0, 0.3307, 0], ["Te", "4h", 0, 0.1664, 0.5], ["Se", "2d", 0, 0.5, 0.5]], "relaxed_in": "r²SCAN+rVV10", "starting_structure": "a calculated one from the Alexandria database"}, "ground_state": {"method": "r²SCAN+rVV10", "program": "dft", "energy_above_hull_meV_per_atom": 13, "magnetic_order": "none"}, "notes_on_the_results": {"notes": ["Without the coupling, the valence edge at Γ has three levels within 18 meV. With it, the second pair of levels there lies 7.7 meV lower than the first, and the third 821 meV lower. That fits one threefold level which the crystal field has split, with a split-off energy of 817 meV, though the levels' orbitals weren't examined.", "Without the coupling, the conduction edge isn't a threefold level that lies clear of the other bands, so it gets no split-off energy."]}, "run_times": {"this_property": ["r²SCAN single point, 2 runs (12 atoms): 12 s (3×3×3 k-mesh) and 30 s (5×5×5 k-mesh) on 4 vCPUs (AMD EPYC).", "r²SCAN single point with band energies (12 atoms, 3×3×3 k-mesh, bands at 73 k-points): 15 s on 16 vCPUs (AMD EPYC).", "r²SCAN single point with band energies, 2 runs (12 atoms, 3×3×3 k-mesh): 19 s (bands at 32 k-points) and 21 s (bands at 30 k-points) on 4 vCPUs (AMD EPYC).", "r²SCAN+SOC single point with band energies (12 atoms, 3×3×3 k-mesh, with a search for the band edges over many further k-points): 16 s on 16 vCPUs (AMD EPYC).", "Together these used 14 vCPU-minutes."]}}